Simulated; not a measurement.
{"formula": "Ti6O11", "space_group": "P-1", "property": "orbital make-up of the electronic states", "method": {"name": "r²SCAN+U (U = 1.4 eV on Ti), with Löwdin's projections of the states", "program": "our DFT code", "known_error": "In our tests on eleven compounds of Cr to Ni, VASP's U, which acts on other orbitals than our DFT code's, gave the d states 1 to 9 points more of the valence edge, in one made the lowest empty state another band's, and moved the d states' centre up by up to 0.4 eV and the anion's p down by up to 0.6 in the five where those were compared, while another choice of orbitals often changes a share by 10 to 60% of itself."}, "notes": ["Our DFT code projects the states on free atoms' orbitals, made orthogonal by Löwdin's method, and our own script averages over energy, so counts and shares are approximate.", "A shell's centre is the mean energy of the middle 80% of its filled states, over all its element's atoms, and its marks are the means around their 10% and 90% points. Its count includes its share of the bonds, so a formally empty shell has one too.", "What a shell has below the lowest energy that is counted, as in the 2s bands of N, O and F, is left out, so its count can be short.", "Energies are from the valence-band top, and states are counted down to −12 eV. A shell may have gaps between its marks, so its centre is a mean and needn't be a level. Weight in a distant band can pull a mark far out, and the centre too.", "The U lowers the filled states of the shell that it acts on and raises the empty ones, so these figures depend on its size.", "The shares of the highest filled and the lowest empty state are means over any states that are degenerate with them. Those within 0.3 eV can differ, since a flatter band nearby can outweigh that state.", "The rest of the states lies in shells that aren't named, such as most elements' outer s, or in no orbital, as between the atoms. Most metals' empty p shells aren't projected on, so their neighbours' counts and shares take in part of that weight.", "The remaining notes are on the crystal's structure and ground state.", "r²SCAN+U can choose the wrong magnetic order, or give one to a crystal that really has none.", "A U can give moments to a compound with one d electron that really has none, as it does the metal SrVO₃, and VO₂, whose ions really pair."], "caution": "The crystal's structure or ground state is in some doubt; see the notes after the results.", "structure": {"cell": {"a": 5.602, "b": 7.152, "c": 9.72, "alpha": 89.72, "beta": 79.41, "gamma": 71.28}, "sites": [["Ti", "2i", 0.1783, 0.3033, 0.0684], ["Ti", "2i", 0.1863, 0.801, 0.0638], ["Ti", "2i", 0.2269, 0.3659, 0.4175], ["Ti", "2i", 0.2213, 0.8651, 0.4183], ["Ti", "2i", 0.3095, 0.4317, 0.7593], ["Ti", "2i", 0.3164, 0.9355, 0.7552], ["O", "2i", 0.0038, 0.6035, 0.1074], ["O", "2i", 0.0519, 0.9269, 0.2433], ["O", "2i", 0.1023, 0.1465, 0.473], ["O", "2i", 0.1218, 0.484, 0.6128], ["O", "2i", 0.1908, 0.6999, 0.856], ["O", "2i", 0.2156, 0.0331, 0.9645], ["O", "2i", 0.3486, 0.2357, 0.2197], ["O", "2i", 0.369, 0.5774, 0.3467], ["O", "2i", 0.4014, 0.8032, 0.5775], ["O", "2i", 0.4337, 0.1445, 0.7043], ["O", "2i", 0.4814, 0.328, 0.9302]], "relaxed_in": "r²SCAN+U (U = 1.4 eV on Ti)", "starting_structure": "a measured one from the Crystallography Open Database"}, "values": {"filled_shells": {"Ti 3d": {"electrons_per_atom": 1.9, "centre_eV": -5.24, "lower_mark_eV": -7.1, "upper_mark_eV": -0.8}, "O 2p": {"electrons_per_atom": 4.9, "centre_eV": -5.13, "lower_mark_eV": -7.0, "upper_mark_eV": -3.4}}, "shares_within_0.3_eV_of_the_valence_band_top_percent": {"Ti 3d": 86, "O 2p": 12, "the rest": 2}, "shares_within_0.3_eV_of_the_conduction_band_bottom_percent": {"Ti 3d": 92, "O 2p": 6, "the rest": 2}, "shares_of_the_highest_filled_state_percent": {"Ti 3d": 83, "O 2p": 15, "the rest": 3}, "shares_of_the_lowest_empty_state_percent": {"Ti 3d": 96, "O 2p": 3, "the rest": 1}}, "ground_state": {"method": "r²SCAN+U", "program": "our DFT code", "energy_above_hull_meV_per_atom": 2, "magnetic_order": "antiferromagnetic", "kind_of_order_is_decided_in_this_method": false}, "notes_on_the_results": {"notes": ["The remaining notes are on the crystal's structure and ground state.", "The magnetic order is undecided, since the lowest states are too close to rank with confidence.", "The electrons with a U may settle in several states, and this is the lowest that a search found in this cell."]}, "run_times": {"this_property": ["Our DFT code, r²SCAN+U single point with density of states (68 atoms, 90 k-points, 264-point k-mesh for the density of states, spin-polarised): 7.2 min on 32 vCPUs (AMD EPYC)."]}}